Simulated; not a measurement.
{"formula": "SrAl2O4", "space_group": "P2_1", "property": "Raman spectrum", "method": {"name": "harmonic modes at Γ, from force constants, Born charges and Raman tensors by perturbation theory in r²SCAN, with Placzek's formula for a powder's areas at 532 nm and 300 K, off resonance", "program": "The DFT code, with our own scripts for the modes, their symmetries and their areas", "known_error": "In our tests on 40 insulators, half of 110 measured Raman lines were met within 1.4%, and nine in ten within 7%; the line of largest area was the one that is measured strongest in 8 of 10 crystals (whose spectra we took from memory), and no efficiency was set against a measured one."}, "notes": ["Strongest means of largest area. Widths aren't calculated, and a narrow line may stand taller.", "Only a few kinds of bond are examined in naming a mode's motion, so it may also stretch others.", "The remaining notes are on the crystal's structure and ground state.", "The gap in r²SCAN is typically 20 to 30% too narrow, by our tests."], "values": {"lines_allowed_by_symmetry": 81, "strongest_line_cm-1": 464, "strongest_line_percent_of_area": 42, "strongest_line_efficiency_1e-9_per_cm_per_sr": 26, "total_efficiency_1e-9_per_cm_per_sr": 62, "lines": [{"frequency_cm-1": 71, "symmetry": "B", "area_percent_of_strongest": 1, "kinetic_energy_and_motion": "Sr 52%, O 38%"}, {"frequency_cm-1": 76, "symmetry": "A", "area_percent_of_strongest": 4, "kinetic_energy_and_motion": "Sr 50%, O 36%"}, {"frequency_cm-1": 87, "symmetry": "A", "area_percent_of_strongest": 17, "kinetic_energy_and_motion": "Sr 75%, O 19%"}, {"frequency_cm-1": 104, "symmetry": "B", "area_percent_of_strongest": 3, "kinetic_energy_and_motion": "Sr 71%, O 21%"}, {"frequency_cm-1": 106, "symmetry": "B", "area_percent_of_strongest": 3, "kinetic_energy_and_motion": "O 63%, Al 19%, Sr 18%"}, {"frequency_cm-1": 107, "symmetry": "A", "area_percent_of_strongest": 5, "kinetic_energy_and_motion": "Sr 65%, O 25%"}, {"frequency_cm-1": 112, "symmetry": "A", "area_percent_of_strongest": 3, "kinetic_energy_and_motion": "O 45%, Sr 43%"}, {"frequency_cm-1": 114, "symmetry": "A", "area_percent_of_strongest": 5, "kinetic_energy_and_motion": "Sr 78%, O 15%"}, {"frequency_cm-1": 119, "symmetry": "B", "area_percent_of_strongest": 4, "kinetic_energy_and_motion": "Sr 76%, O 15%"}, {"frequency_cm-1": 126, "symmetry": "A", "area_percent_of_strongest": 3, "kinetic_energy_and_motion": "Sr 60%, O 32%"}, {"frequency_cm-1": 133, "symmetry": "A", "area_percent_of_strongest": "<1", "kinetic_energy_and_motion": "Sr 56%, O 27%, Al 17%"}, {"frequency_cm-1": 133, "symmetry": "B", "area_percent_of_strongest": "<1", "kinetic_energy_and_motion": "O 52%, Sr 36%"}, {"frequency_cm-1": 139, "symmetry": "B", "area_percent_of_strongest": 1, "kinetic_energy_and_motion": "Sr 54%, O 37%"}, {"frequency_cm-1": 144, "symmetry": "A", "area_percent_of_strongest": 6, "kinetic_energy_and_motion": "O 46%, Sr 42%"}, {"frequency_cm-1": 155, "symmetry": "B", "area_percent_of_strongest": 3, "kinetic_energy_and_motion": "O 49%, Sr 36%, Al 15%"}, {"frequency_cm-1": 165, "symmetry": "A", "area_percent_of_strongest": 3, "kinetic_energy_and_motion": "O 39%, Sr 37%, Al 24%"}, {"frequency_cm-1": 172, "symmetry": "B", "area_percent_of_strongest": 1, "kinetic_energy_and_motion": "Sr 78%"}, {"frequency_cm-1": 176, "symmetry": "A", "area_percent_of_strongest": 6, "kinetic_energy_and_motion": "O 80%"}, {"frequency_cm-1": 187, "symmetry": "B", "area_percent_of_strongest": "<1", "kinetic_energy_and_motion": "Sr 59%, O 25%, Al 16%"}, {"frequency_cm-1": 188, "symmetry": "A", "area_percent_of_strongest": 1, "kinetic_energy_and_motion": "O 51%, Al 30%, Sr 19%"}, {"frequency_cm-1": 223, "symmetry": "A", "area_percent_of_strongest": 1, "kinetic_energy_and_motion": "O 70%, Al 24%"}, {"frequency_cm-1": 225, "symmetry": "B", "area_percent_of_strongest": 1, "kinetic_energy_and_motion": "O 80%"}, {"frequency_cm-1": 235, "symmetry": "B", "area_percent_of_strongest": 3, "kinetic_energy_and_motion": "O 71%, Al 27%"}, {"frequency_cm-1": 236, "symmetry": "A", "area_percent_of_strongest": 4, "kinetic_energy_and_motion": "O 73%, Al 24%"}, {"frequency_cm-1": 243, "symmetry": "B", "area_percent_of_strongest": "<1", "kinetic_energy_and_motion": "O 77%, Al 16%"}, {"frequency_cm-1": 246, "symmetry": "A", "area_percent_of_strongest": 3, "kinetic_energy_and_motion": "O 64%, Al 33%"}, {"frequency_cm-1": 260, "symmetry": "B", "area_percent_of_strongest": 2, "kinetic_energy_and_motion": "O 63%, Al 32%"}, {"frequency_cm-1": 266, "symmetry": "A", "area_percent_of_strongest": 1, "kinetic_energy_and_motion": "O 54%, Al 46%"}, {"frequency_cm-1": 275, "symmetry": "B", "area_percent_of_strongest": 3, "kinetic_energy_and_motion": "O 69%, Al 30%"}, {"frequency_cm-1": 282, "symmetry": "B", "area_percent_of_strongest": 1, "kinetic_energy_and_motion": "O 63%, Al 33%"}, {"frequency_cm-1": 296, "symmetry": "A", "area_percent_of_strongest": 3, "kinetic_energy_and_motion": "O 81%, Al 16%"}, {"frequency_cm-1": 301, "symmetry": "B", "area_percent_of_strongest": "<1", "kinetic_energy_and_motion": "O 73%, Al 26%"}, {"frequency_cm-1": 302, "symmetry": "A", "area_percent_of_strongest": "<1", "kinetic_energy_and_motion": "O 67%, Al 28%"}, {"frequency_cm-1": 312, "symmetry": "B", "area_percent_of_strongest": 1, "kinetic_energy_and_motion": "O 53%, Al 45%"}, {"frequency_cm-1": 346, "symmetry": "A", "area_percent_of_strongest": 3, "kinetic_energy_and_motion": "O 62%, Al 35%"}, {"frequency_cm-1": 358, "symmetry": "A", "area_percent_of_strongest": 1, "kinetic_energy_and_motion": "O 78%, Al 22%"}, {"frequency_cm-1": 362, "symmetry": "B", "area_percent_of_strongest": "<1", "kinetic_energy_and_motion": "O 78%, Al 22%"}, {"frequency_cm-1": 365, "symmetry": "A", "area_percent_of_strongest": 2, "kinetic_energy_and_motion": "O 81%, Al 19%"}, {"frequency_cm-1": 385, "symmetry": "B", "area_percent_of_strongest": "<1", "kinetic_energy_and_motion": "O 72%, Al 28%"}, {"frequency_cm-1": 391, "symmetry": "A", "area_percent_of_strongest": "<1", "kinetic_energy_and_motion": "O 72%, Al 27%"}, {"frequency_cm-1": 393, "symmetry": "B", "area_percent_of_strongest": "<1", "kinetic_energy_and_motion": "O 77%, Al 23%"}, {"frequency_cm-1": 406, "symmetry": "B", "area_percent_of_strongest": "<1", "kinetic_energy_and_motion": "O 71%, Al 28%"}, {"frequency_cm-1": 407, "symmetry": "A", "area_percent_of_strongest": "<1", "kinetic_energy_and_motion": "O 66%, Al 33%"}, {"frequency_cm-1": 416, "symmetry": "A", "area_percent_of_strongest": 1, "kinetic_energy_and_motion": "O 64%, Al 35%"}, {"frequency_cm-1": 421, "symmetry": "B", "area_percent_of_strongest": "<1", "kinetic_energy_and_motion": "O 57%, Al 43%"}, {"frequency_cm-1": 429, "symmetry": "A", "area_percent_of_strongest": "<1", "kinetic_energy_and_motion": "O 74%, Al 26%"}, {"frequency_cm-1": 436, "symmetry": "B", "area_percent_of_strongest": "<1", "kinetic_energy_and_motion": "O 54%, Al 46%"}, {"frequency_cm-1": 441, "symmetry": "A", "area_percent_of_strongest": 2, "kinetic_energy_and_motion": "O 58%, Al 42%"}, {"frequency_cm-1": 444, "symmetry": "B", "area_percent_of_strongest": 2, "kinetic_energy_and_motion": "O 72%, Al 27%"}, {"frequency_cm-1": 464, "symmetry": "A", "area_percent_of_strongest": 100, "kinetic_energy_and_motion": "O 91%"}, {"frequency_cm-1": 483, "symmetry": "B", "area_percent_of_strongest": 2, "kinetic_energy_and_motion": "O 73%, Al 26%"}, {"frequency_cm-1": 495, "symmetry": "B", "area_percent_of_strongest": "<1", "kinetic_energy_and_motion": "O 81%, Al 18%"}, {"frequency_cm-1": 533, "symmetry": "A", "area_percent_of_strongest": "<1", "kinetic_energy_and_motion": "O 59%, Al 41%"}, {"frequency_cm-1": 556, "symmetry": "B", "area_percent_of_strongest": 2, "kinetic_energy_and_motion": "O 52%, Al 48%"}, {"frequency_cm-1": 585, "symmetry": "A", "area_percent_of_strongest": "<1", "kinetic_energy_and_motion": "Al 65%, O 35%; stretches Al–O"}, {"frequency_cm-1": 595, "symmetry": "A", "area_percent_of_strongest": 1, "kinetic_energy_and_motion": "Al 64%, O 36%; stretches Al–O"}, {"frequency_cm-1": 614, "symmetry": "B", "area_percent_of_strongest": "<1", "kinetic_energy_and_motion": "Al 74%, O 26%; stretches Al–O"}, {"frequency_cm-1": 626, "symmetry": "A", "area_percent_of_strongest": 2, "kinetic_energy_and_motion": "O 53%, Al 47%; stretches Al–O"}, {"frequency_cm-1": 645, "symmetry": "B", "area_percent_of_strongest": "<1", "kinetic_energy_and_motion": "Al 67%, O 33%; stretches Al–O"}, {"frequency_cm-1": 648, "symmetry": "A", "area_percent_of_strongest": "<1", "kinetic_energy_and_motion": "Al 63%, O 37%; stretches Al–O"}, {"frequency_cm-1": 652, "symmetry": "B", "area_percent_of_strongest": "<1", "kinetic_energy_and_motion": "Al 62%, O 38%; stretches Al–O"}, {"frequency_cm-1": 662, "symmetry": "A", "area_percent_of_strongest": 1, "kinetic_energy_and_motion": "Al 67%, O 33%; stretches Al–O"}, {"frequency_cm-1": 678, "symmetry": "B", "area_percent_of_strongest": 1, "kinetic_energy_and_motion": "Al 66%, O 33%; stretches Al–O"}, {"frequency_cm-1": 697, "symmetry": "A", "area_percent_of_strongest": "<1", "kinetic_energy_and_motion": "Al 58%, O 41%; stretches Al–O"}, {"frequency_cm-1": 713, "symmetry": "B", "area_percent_of_strongest": "<1", "kinetic_energy_and_motion": "Al 54%, O 46%; stretches Al–O"}, {"frequency_cm-1": 777, "symmetry": "B", "area_percent_of_strongest": "<1", "kinetic_energy_and_motion": "O 83%, Al 17%; stretches Al–O"}, {"frequency_cm-1": 790, "symmetry": "A", "area_percent_of_strongest": 2, "kinetic_energy_and_motion": "O 71%, Al 29%; stretches Al–O"}, {"frequency_cm-1": 794, "symmetry": "A", "area_percent_of_strongest": 3, "kinetic_energy_and_motion": "O 71%, Al 29%; stretches Al–O"}, {"frequency_cm-1": 799, "symmetry": "B", "area_percent_of_strongest": 1, "kinetic_energy_and_motion": "O 71%, Al 29%; stretches Al–O"}, {"frequency_cm-1": 810, "symmetry": "A", "area_percent_of_strongest": "<1", "kinetic_energy_and_motion": "O 72%, Al 28%; stretches Al–O"}, {"frequency_cm-1": 810, "symmetry": "B", "area_percent_of_strongest": "<1", "kinetic_energy_and_motion": "O 74%, Al 26%; stretches Al–O"}, {"frequency_cm-1": 821, "symmetry": "A", "area_percent_of_strongest": 1, "kinetic_energy_and_motion": "O 73%, Al 27%; stretches Al–O"}, {"frequency_cm-1": 836, "symmetry": "B", "area_percent_of_strongest": 1, "kinetic_energy_and_motion": "O 73%, Al 27%; stretches Al–O"}, {"frequency_cm-1": 846, "symmetry": "A", "area_percent_of_strongest": "<1", "kinetic_energy_and_motion": "O 73%, Al 27%; stretches Al–O"}, {"frequency_cm-1": 852, "symmetry": "B", "area_percent_of_strongest": "<1", "kinetic_energy_and_motion": "O 82%, Al 18%; stretches Al–O"}, {"frequency_cm-1": 853, "symmetry": "A", "area_percent_of_strongest": "<1", "kinetic_energy_and_motion": "O 80%, Al 20%; stretches Al–O"}, {"frequency_cm-1": 881, "symmetry": "B", "area_percent_of_strongest": "<1", "kinetic_energy_and_motion": "O 73%, Al 26%; stretches Al–O"}, {"frequency_cm-1": 891, "symmetry": "A", "area_percent_of_strongest": "<1", "kinetic_energy_and_motion": "O 80%, Al 20%; stretches Al–O"}, {"frequency_cm-1": 895, "symmetry": "A", "area_percent_of_strongest": "<1", "kinetic_energy_and_motion": "O 81%, Al 19%; stretches Al–O"}, {"frequency_cm-1": 896, "symmetry": "B", "area_percent_of_strongest": "<1", "kinetic_energy_and_motion": "O 76%, Al 24%; stretches Al–O"}, {"frequency_cm-1": 898, "symmetry": "B", "area_percent_of_strongest": "<1", "kinetic_energy_and_motion": "O 78%, Al 21%; stretches Al–O"}], "optical_modes_by_where_symmetry_allows_them": {"Raman and infrared": "41A + 40B"}, "mean_electronic_permittivity": 2.75}, "structure": {"cell": {"a": 5.164, "b": 8.808, "c": 8.445, "beta": 93.5}, "sites": [["Sr", "2a", 0.199, 0, 0.0303], ["Sr", "2a", 0.2516, 0.9929, 0.4898], ["Al", "2a", 0.2, 0.323, 0.32], ["Al", "2a", 0.2222, 0.3247, 0.7082], ["Al", "2a", 0.2713, 0.6547, 0.2], ["Al", "2a", 0.2883, 0.662, 0.8099], ["O", "2a", 0.0623, 0.1985, 0.8287], ["O", "2a", 0.0979, 0.8276, 0.7941], ["O", "2a", 0.1016, 0.5093, 0.7322], ["O", "2a", 0.1181, 0.275, 0.5131], ["O", "2a", 0.3439, 0.5027, 0.3282], ["O", "2a", 0.3541, 0.6064, 0.0082], ["O", "2a", 0.4083, 0.1769, 0.2687], ["O", "2a", 0.4369, 0.8218, 0.2639]], "relaxed_in": "r²SCAN", "starting_structure": "a measured one from the Crystallography Open Database"}, "ground_state": {"method": "r²SCAN", "program": "dft", "energy_above_hull_meV_per_atom": 0, "magnetic_order": "none"}, "notes_on_the_results": {"notes": ["In the vibration at 464 cm⁻¹, with the largest move of an atom taken as 0.1 Å, the first-order changes of length include +0.02 to +0.05 Å for Al–O (1.74 to 1.77 Å long, and changing most at 1.76) and −0.10 to +0.04 Å for Sr–O (2.51 to 3.00 Å long, and changing most at 2.54).", "Polar modes are given at their transverse frequencies, with only the Raman area that is scattered within about 15 cm⁻¹ of those. Their longitudinal and oblique waves scatter at other frequencies, up to 938 cm⁻¹, and are left out of the lines, the total and the shares.", "A separate calculation of its harmonic spectrum, by frozen waves, found no imaginary mode at its own wavevectors."]}, "run_times": {"this_property": ["r²SCAN DFPT Γ-point phonons, permittivity and Born charges with their ground state (28 atoms, 24 k-points, further k-points of its own for the field's response): 69 s on 16 vCPUs (AMD EPYC).", "r²SCAN DFPT Raman tensors and χ⁽²⁾ with their ground state (28 atoms, 12 k-points, 45-point k-mesh for the density and further k-points of its own for the field's response): 1.7 min on 16 vCPUs (AMD EPYC).", "Together these used 45 vCPU-minutes."]}}